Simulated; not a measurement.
{"material": "amorphous Ta₇₅Ti₂₅ oxide", "nominal_atomic_percent": {"O": 70.37, "Ta": 22.22, "Ti": 7.41}, "how_its_cells_were_made": "The learned potential PET-MAD-S 1.6 cooled 6 melts of about 99 atoms (starting temperature 4000 to 4400 K) at 88 to 96 K/ps, with its pressure corrected to DFT's, to 45% of their starting temperature, and then to 300 K in a few ps. VASP, in r²SCAN+rVV10 without spin, then relaxed each glass's atoms and volume at 0 K. Springs kept the hot anions from pairing. So fast a quench leaves more disorder than a real glass has, and the composition may really crystallise or unmix.", "cell": "Number 2 of 6. One cell's values scatter about the glass's.", "atoms_in_the_cell": {"O": 71, "Ta": 22, "Ti": 8}, "structure": {"method": "A learned potential's quench, last relaxed in r²SCAN+rVV10 by our DFT code.", "cubic_cell_side_angstrom": 10.89, "positions_angstrom": {"O": [[1.88, 7.39, 3.21], [3.68, 0.71, 3.51], [4.72, 10.7, 8.95], [2.09, 9.27, 1.43], [4.03, 1.05, 0.77], [2.52, 2.62, 9.28], [4.47, 4.05, 10.76], [2.3, 10.6, 9.91], [6.21, 1.68, 6.77], [3.17, 8.52, 8.12], [0.26, 5.63, 1.22], [6.17, 2.4, 1.23], [4.61, 3.18, 5.37], [5.65, 8.94, 0.29], [3.52, 7.82, 10.66], [1.6, 9.62, 4.67], [6.7, 9.87, 7.64], [7.63, 2.38, 9.46], [8.32, 8.54, 10.59], [1.91, 3.04, 0.83], [6.17, 6.31, 1.26], [6.25, 7.18, 6.29], [2.34, 5.36, 10.54], [1.35, 7.44, 6.17], [9.28, 9.12, 7.57], [8.49, 2.64, 5.53], [6.85, 4.97, 9.46], [0.87, 9.83, 7.46], [10.74, 4.24, 9.96], [6.91, 6.72, 3.75], [2.95, 0.07, 6.23], [8.99, 0.33, 3.71], [4.32, 5.75, 4.42], [10.23, 9.96, 9.61], [1.95, 4.66, 3.08], [8.86, 8.0, 5.22], [10.52, 9.74, 1.56], [0.11, 1.52, 8.9], [6.76, 4.52, 6.57], [5.61, 7.44, 8.82], [4.52, 5.13, 8.11], [8.0, 7.13, 8.05], [6.32, 1.44, 4.01], [6.98, 0.01, 10.13], [2.31, 4.93, 5.91], [5.26, 2.14, 9.3], [7.77, 4.28, 0.88], [4.8, 8.29, 2.97], [6.75, 9.48, 5.01], [1.83, 2.54, 4.82], [8.96, 5.81, 2.51], [3.93, 8.4, 5.56], [10.8, 0.96, 6.08], [6.15, 10.74, 2.14], [10.62, 6.58, 8.15], [8.57, 0.49, 1.19], [10.74, 3.9, 6.6], [3.6, 6.0, 1.73], [1.73, 5.24, 8.29], [10.3, 2.61, 3.42], [4.08, 3.3, 2.71], [0.49, 0.8, 0.55], [8.54, 0.75, 7.73], [10.41, 7.8, 3.08], [10.02, 2.79, 0.91], [0.48, 7.89, 10.21], [0.82, 0.34, 3.15], [6.79, 4.02, 3.72], [9.41, 6.24, 10.34], [7.91, 9.02, 2.54], [10.78, 5.62, 4.76]], "Ta": [[0.6, 6.05, 3.07], [10.31, 0.13, 7.86], [6.32, 5.81, 7.92], [0.94, 9.13, 2.92], [6.55, 3.0, 5.4], [2.32, 9.05, 6.53], [0.57, 2.53, 10.5], [3.2, 4.06, 4.53], [10.31, 2.6, 5.33], [4.7, 7.43, 1.31], [2.25, 0.68, 4.6], [7.62, 8.58, 6.63], [4.53, 8.76, 9.4], [6.46, 3.35, 10.49], [6.72, 0.85, 8.38], [5.13, 7.37, 4.64], [9.49, 7.98, 9.21], [0.86, 9.77, 10.88], [10.08, 1.08, 2.17], [0.7, 5.71, 6.62], [3.66, 1.13, 9.91], [7.39, 9.9, 0.69]], "Ti": [[0.72, 5.94, 9.82], [7.18, 5.25, 2.5], [5.16, 1.47, 2.4], [3.22, 4.25, 1.38], [9.53, 4.87, 0.6], [3.25, 4.44, 9.2], [7.27, 10.67, 3.72], [8.55, 7.62, 3.5]]}}, "density": {"method": "The volume that VASP's r²SCAN+rVV10 gave after the learned potential's quench.", "known_error": "It was 4% from the measured density (root mean square) in 45 oxide glasses and dense films.", "g_per_cm3": 7.07}, "thermal_conductivity": {"method": "Calculated by the harmonic theory of Allen and Feldman, in r²SCAN+rVV10 without spin, by our plane-wave PAW DFT code. That relaxed the cell's atoms again at its volume, to 0.003 eV/Å, and found its force constants by perturbation theory, at 500 eV and Γ. They were interpolated to 4×4×4 wavevectors, with the long-ranged forces of the Born charges. A mode's diffusivity sums its couplings to the others by the heat flux, and we gave that sum's delta function a Gaussian's standard deviation of 1.1 meV, which is four spacings of the lower half of the modes. The modes have Bose–Einstein statistics, and the structure is frozen at every temperature. Anharmonicity, the long free paths of sound waves, any electrons' heat and a film's interfaces are left out.", "known_error": "It usually reads low, and it failed its check on films. For about 55 bulk oxide glasses at room temperature, it gave a median 0.8 of the measured value, and 0.65 to 1.1 for eight in ten. About a quarter of those were measured as diffusivities, which we multiplied by our own heat capacities. For 19 oxide and nitride films the median was 0.8 too, but that range was 0.5 to 1.6, and it predicted the changes between one laboratory's films no better than assuming none. In–Zn and In–Ga–Zn oxides read 0.45 to 0.75, and no oxide of Hf or Zr could be checked. Other temperatures are nearly unchecked, and the cold values can be much lower still, as Si₃N₄'s was at 100 K.", "cautions": ["Some of these results are doubtful; see the notes after them."], "at_300_k_w_per_m_k": 0.838, "along_x_y_and_z_at_300_k_w_per_m_k": [0.81, 0.865, 0.838], "by_temperature_w_per_m_k": {"100 K": 0.42, "150 K": 0.579, "200 K": 0.693, "250 K": 0.776, "300 K": 0.838, "400 K": 0.917, "500 K": 0.964, "600 K": 0.993}, "notes_on_the_results": {"cautions": ["In this cell, some interpolated modes away from Γ are imaginary, and are left out."]}}, "dielectric_response": {"method": "Perturbation theory in r²SCAN+rVV10 by our DFT code, on a shifted 2×2×2 mesh, with the ions' part from the harmonic modes at Γ. One soft mode can dominate that part in a cell.", "known_error": "These weren't themselves checked against measurements. In 356 oxide cells both constants were a median 2% above those of a method in VASP, whose static constant erred by about 25% against measured oxides. That one was 1.6 to 1.8 times too high for five of nine films with much La or Zr, and only 0.4 to 0.6 of the four highest measured constants, those of Nb₂O₅, SrTa₂O₆, LaLuO₃ and a bismuth borate.", "electronic_dielectric_constant": 4.84, "static_dielectric_constant": 30.9, "mean_born_charges_e": {"O": -2.65, "Ta": 6.71, "Ti": 5.1}}, "run_times": ["r²SCAN+rVV10 relaxation, perturbation theory with a field and Allen–Feldman sums in our DFT code (101 atoms): 521 s on 16 vCPUs (AMD EPYC)."]}